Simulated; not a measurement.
{"formula": "Sr2CaReO6", "space_group": "P2_1/c", "property": "surface energy and work function", "of": {"face": "(0 1 0)", "termination": "O, with O at 0.52 Å and Sr at 1.34 Å beneath it as cut"}, "method": {"name": "r²SCAN on a slab", "program": "dft", "known_error": "In our r²SCAN tests on four faces of Fe and Ni, work functions were 0.25 to 1.0 eV too low, and Fe's mean surface energy matched measurement; other magnets' are untested."}, "notes": ["The slab was started in the crystal's magnetic order, and no other was tried at the face.", "The surface stress is rough: in our test on one face of a metal, it went from 0.8 to 1.9 N/m with the mesh and the thickness.", "The moments are sizes, for each element's outermost atoms, however deep those lie. Each is within a sphere whose radius is about 0.4 of its atom's shortest bond, so a change in that bond at the face changes the value by that alone.", "The cut isn't flat, but goes round some atoms.", "The cut breaks 17.0 Sr–O (2.53 to 2.85 Å) and 8.5 Ca–O (2.28 to 2.30 Å) bonds per nm², for the two new faces together.", "The slab is bare and stoichiometric. A learned potential (PET-OMat) chose its cut and starting positions, from which r²SCAN relaxed it. A reconstruction may have been missed, and no other thickness was tried.", "The values leave out spin–orbit coupling.", "The remaining notes are on the crystal's structure and ground state.", "Without a U, r²SCAN can turn an insulating oxide or halide with moments into a metal.", "The magnetic orders were compared without spin–orbit coupling, which is strong on Re, and can change which is lowest.", "r²SCAN can give a metal moments that are too large, or that the real one lacks, and can choose the wrong order."], "caution": "The crystal's structure or ground state is in some doubt; see the notes after the results.", "values": {"surface_energy_J_per_m2": 1.04, "work_function_eV": 3.19, "tensile_surface_stress_averaged_over_directions_N_per_m": -0.4, "outer_atoms_move_out_from_slab_middle_A": {"O": -0.32}, "moment_within_spheres_of_topmost_atoms_μB": {"Re": 0.15}, "their_moment_within_spheres_in_the_crystal_μB": {"Re": 0.43}}, "structure": {"cell": {"a": 5.739, "b": 5.842, "c": 9.964, "beta": 124.56}, "sites": [["Sr", "4e", 0.2581, 0.0428, 0.751], ["Ca", "2a", 0, 0, 0], ["Re", "2d", 0.5, 0, 0.5], ["O", "4e", 0.1949, 0.0229, 0.272], ["O", "4e", 0.267, 0.6831, 0.0347], ["O", "4e", 0.3607, 0.2283, 0.0451]], "relaxed_in": "r²SCAN", "starting_structure": "a calculated one from the Materials Project", "slab": {"atoms": 40, "thickness_A": 11.7, "surface_cell": {"a": 5.74, "b": 8.21, "gamma": 90.6}}}, "ground_state": {"method": "r²SCAN", "program": "dft", "energy_above_hull_meV_per_atom": 0, "magnetic_order": "ferromagnetic", "kind_of_order_is_decided_in_this_method": false}, "notes_on_the_results": {"notes": ["The remaining notes are on the crystal's structure and ground state.", "The magnetic order is undecided, since the lowest states are too close to rank with confidence.", "Spin–orbit coupling takes the ground state's density of states at the Fermi level from 0.12 to 0.15 per eV per atom."]}, "run_times": {"this_property": ["The learned potential PET-OMat, first guess at the structure, which DFT may not use (20 atoms): 8 s on 4 vCPUs (Intel Xeon).", "The learned potential PET-OMat, screening and relaxations of candidate slabs, 3 runs (at most 96 atoms): from 2.7 min (1 face) to 6.3 min (14 faces) on 16 vCPUs, summing to 12 min.", "r²SCAN relaxation in a fixed cell, 4 runs (40 atoms, spin-polarised, cell with vacuum): from 90 s (35 k-points, 7 steps) to 6.4 min (35 k-points, 12 steps) on 16 vCPUs, summing to 16 min.", "r²SCAN single point, 5 runs (spin-polarised): from 46 s (20 atoms, 840 k-points) to 7.2 min (40 atoms, 70 k-points, cell with vacuum) on 16 vCPUs, summing to 18 min.", "r²SCAN single point, 2 runs (spin-polarised): 5 s (20 atoms, 840 k-points) and 14 s (40 atoms, 100 k-points, cell with vacuum) on one H100 GPU.", "r²SCAN single point with band energies (40 atoms, 70 k-points, bands at 22 k-points, spin-polarised, cell with vacuum): 5.5 min on 16 vCPUs (Intel Xeon).", "Together these used 14 vCPU-hours and 20 s of an H100.", "These runs were for 4 cuts of its faces together."]}}